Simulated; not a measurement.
{"material": "amorphous Ti₀.₈Si₀.₂O₁.₇₁N₀.₁₉ on GaN", "family": "amorphous insulators on GaN and silicon carbide", "design": {"channel": "GaN", "host": "Ti", "guest": "Si", "share": 0.2, "nitrogen": 0.1}, "what": "one cell of amorphous Ti₀.₈Si₀.₂O₁.₇₁N₀.₁₉", "formula": "Ti28N6O61Si7", "method": "Quenched from the melt with the learned potential PET-MAD, which also gave the vibrations, and relaxed with its cell in r²SCAN (our DFT code). The gap with vibrations is from one snapshot, so its difference from the gap at rest is noisy. A gap is at Γ. It passes over one filled level for every 20 anions, and up to as many empty ones that are spread over fewer than ten atoms. The number of empty levels that are passed over is 3 in r²SCAN, 2 in HSE06, and in dielectric-dependent PBE0 2 at rest and 1 in the snapshot. So those four gaps may not all end on the same level. With 1 empty level passed over in each, and the same filled ones, the gaps would be 3.05, 4.13, 4.86 and 4.75 eV. Our DFT code is version 0.2.0, and VASP is version 6.6.1, in our patched build r10. PET-MAD gives forces in two ways, as the gradient of its energy and by a quicker direct prediction, which needn't agree with it. This cell was quenched with the gradient, and the glasses in the method's own check against measurements with the direct forces. The optical permittivity is from r²SCAN in VASP.", "check_against_measurements": {"summary": "Barriers for holes were compared with 18 photoemission values from three groups, mostly of simple oxides on GaN. A change of insulator within one group's values was 0.63 eV off, against 1.03 eV for predicting no change, but among the metal oxides alone it was hardly better than predicting no change. Barriers for electrons failed the same check (1.6 eV off, no better than no change), and oxynitrides, the interface's own dipole and the other properties are unchecked.", "properties": {"barrier for holes": {"bar": "missed, with an error in a change of 0.63 eV, where 0.5 was allowed and predicting no change gives 1.03", "least_change_taken_as_resolved": "0.65 eV"}}, "failed": {"barrier for electrons": "an error in a change of 1.63 eV, against a bar of 0.50 and 1.60 for predicting no change"}}, "known_limit": "Against 12 measured cases on GaN and SiC, ten of this method's conduction edges were within about 0.8 eV, as often high as low. MgO's was about 3 eV too low, and that of an oxide of Al and Ti 1.5 eV too high. So a change in the barrier for electrons between insulators was no better than predicting none.", "caveats": ["By our own rule, a cell is partly crystallised if its cations' strongest Bragg peak is over half a perfect crystal's. Glassy ones have 0.15 to 0.4 of it, and some lie between.", "The hybrid's gaps of these glasses can miss those of real films by about 2 eV either way. Silica's is 9.9 eV against a measured 8.9 (Afanas'ev and Stesmans, 2000), and MgO's barriers on GaN are 2.3 eV for holes and 0.1 for electrons, against a measured 1.2 and 2.8 (Supardan and colleagues, 2019)."], "quench_ps": 13.8, "partly_crystallised": false, "density_g_cm3": 2.918, "optical_permittivity_zz": 4.072, "gap_ev": {"r2scan": 3.179, "hse06": 4.236, "dielectric_dependent_pbe0": 4.96, "dielectric_dependent_pbe0_with_vibrations": 4.748}, "cations": {"Si": {"anions_around": 4.0, "median_bond_angstrom": 1.634}, "Ti": {"anions_around": 4.929, "median_bond_angstrom": 1.888}}, "largest_force_left_ev_angstrom": 0.057, "structure_from_learned_potential": {"lattice_angstrom": [[11.4, 0.0, 0.0], [0.0, 11.4, 0.0], [0.0, 0.0, 11.4]], "sites_fractional": [["O", 0.8516, 0.7459, 0.68], ["O", 0.6637, 0.8377, 0.3143], ["Ti", 0.3504, 0.0758, 0.3063], ["O", 0.8724, 0.3112, 0.2239], ["Ti", 0.8962, 0.0141, 0.5508], ["O", 0.1549, 0.1979, 0.0185], ["N", 0.5983, 0.4796, 0.8822], ["O", 0.3163, 0.7236, 0.5388], ["O", 0.367, 0.5032, 0.9918], ["Ti", 0.0821, 0.5165, 0.7069], ["Si", 0.6857, 0.5798, 0.9473], ["Ti", 0.3033, 0.6185, 0.8679], ["O", 0.4434, 0.4138, 0.1651], ["O", 0.926, 0.8265, 0.8929], ["Si", 0.7432, 0.184, 0.6147], ["O", 0.6224, 0.8885, 0.8863], ["O", 0.8376, 0.1813, 0.5034], ["Ti", 0.06, 0.3674, 0.2042], ["Ti", 0.631, 0.8206, 0.0286], ["O", 0.3376, 0.7708, 0.8782], ["O", 0.975, 0.553, 0.5837], ["O", 0.2648, 0.1757, 0.4126], ["O", 0.9941, 0.681, 0.0966], ["O", 0.1932, 0.6328, 0.7347], ["Ti", 0.3258, 0.6545, 0.3553], ["O", 0.8194, 0.0543, 0.8685], ["Ti", 0.677, 0.0097, 0.7906], ["Ti", 0.0324, 0.682, 0.279], ["O", 0.4785, 0.3379, 0.7342], ["O", 0.5496, 0.4133, 0.3828], ["O", 0.9747, 0.9772, 0.6902], ["O", 0.526, 0.8703, 0.1344], ["N", 0.8543, 0.8792, 0.4713], ["O", 0.6069, 0.5029, 0.6333], ["Ti", 0.2159, 0.8409, 0.518], ["Si", 0.5272, 0.858, 0.2783], ["O", 0.8125, 0.2481, 0.7257], ["Si", 0.8592, 0.1914, 0.8466], ["Ti", 0.8136, 0.8907, 0.3133], ["Ti", 0.5485, 0.3139, 0.2569], ["Ti", 0.1344, 0.2611, 0.8712], ["O", 0.0223, 0.3405, 0.4146], ["Ti", 0.4334, 0.1959, 0.7918], ["N", 0.4046, 0.5582, 0.7432], ["O", 0.4425, 0.1988, 0.2589], ["Ti", 0.6459, 0.4123, 0.5069], ["Ti", 0.9934, 0.9805, 0.8433], ["Ti", 0.9268, 0.7399, 0.5369], ["Ti", 0.1199, 0.0927, 0.1264], ["O", 0.5894, 0.1318, 0.8048], ["O", 0.6457, 0.3506, 0.1136], ["O", 0.4498, 0.7495, 0.326], ["O", 0.0079, 0.9853, 0.0552], ["O", 0.9626, 0.6053, 0.8324], ["O", 0.2559, 0.9361, 0.6534], ["O", 0.2537, 0.0322, 0.1864], ["O", 0.2118, 0.3957, 0.1583], ["O", 0.3049, 0.5982, 0.2057], ["N", 0.7387, 0.0369, 0.6364], ["O", 0.6079, 0.6618, 0.0353], ["O", 0.7464, 0.6788, 0.865], ["O", 0.3818, 0.0311, 0.8513], ["Ti", 0.9441, 0.4918, 0.4351], ["Si", 0.527, 0.4709, 0.7492], ["O", 0.3481, 0.5315, 0.4514], ["Ti", 0.2762, 0.0887, 0.567], ["O", 0.8238, 0.2677, 0.9577], ["O", 0.01, 0.0699, 0.4385], ["O", 0.1719, 0.7298, 0.3555], ["O", 0.0772, 0.1961, 0.2427], ["O", 0.9608, 0.8393, 0.2406], ["O", 0.8173, 0.045, 0.2809], ["O", 0.7947, 0.4414, 0.4512], ["O", 0.639, 0.2674, 0.5713], ["O", 0.7954, 0.5209, 0.019], ["O", 0.001, 0.162, 0.8393], ["O", 0.2654, 0.2357, 0.805], ["O", 0.4757, 0.9791, 0.329], ["O", 0.1668, 0.5884, 0.9647], ["O", 0.1891, 0.4546, 0.6114], ["Ti", 0.8202, 0.3692, 0.0779], ["Ti", 0.8236, 0.1961, 0.3334], ["O", 0.4596, 0.2641, 0.9524], ["O", 0.7805, 0.8519, 0.0941], ["O", 0.1438, 0.1747, 0.5927], ["N", 0.9177, 0.6579, 0.3888], ["Ti", 0.2919, 0.9176, 0.8162], ["O", 0.0686, 0.7979, 0.5616], ["Ti", 0.1002, 0.1997, 0.4387], ["Ti", 0.9368, 0.8405, 0.0777], ["Ti", 0.0189, 0.5552, 0.9861], ["Si", 0.8727, 0.715, 0.8138], ["N", 0.9912, 0.4115, 0.064], ["O", 0.1438, 0.9552, 0.8689], ["O", 0.0413, 0.5148, 0.2822], ["O", 0.4033, 0.1368, 0.636], ["Si", 0.3215, 0.4812, 0.1295], ["O", 0.2715, 0.9668, 0.4372], ["O", 0.0766, 0.4065, 0.8269], ["Ti", 0.5146, 0.3916, 0.0071], ["Ti", 0.3079, 0.5675, 0.6082], ["O", 0.6772, 0.2287, 0.322]]}, "structure_after_r2scan": {"lattice_angstrom": [[11.452, -0.259, -0.105], [-0.259, 11.468, 0.19], [-0.105, 0.19, 11.262]], "sites_fractional": [["O", 0.8551, 0.7421, 0.6779], ["O", 0.6606, 0.8485, 0.313], ["Ti", 0.3445, 0.0731, 0.3042], ["O", 0.8668, 0.3144, 0.228], ["Ti", 0.8894, 0.0119, 0.551], ["O", 0.1589, 0.2082, 0.0189], ["N", 0.5969, 0.4787, 0.8839], ["O", 0.3172, 0.7214, 0.5405], ["O", 0.3632, 0.4981, 0.9902], ["Ti", 0.0804, 0.5158, 0.7082], ["Si", 0.6861, 0.5785, 0.9504], ["Ti", 0.3051, 0.616, 0.8681], ["O", 0.4432, 0.4146, 0.1672], ["O", 0.9266, 0.8261, 0.893], ["Si", 0.7472, 0.184, 0.6142], ["O", 0.6182, 0.8799, 0.8808], ["O", 0.8392, 0.183, 0.5018], ["Ti", 0.0591, 0.3716, 0.2155], ["Ti", 0.6304, 0.8128, 0.0264], ["O", 0.3428, 0.7677, 0.8791], ["O", 0.9707, 0.5502, 0.5863], ["O", 0.2574, 0.1719, 0.4101], ["O", 0.9967, 0.6897, 0.0981], ["O", 0.1965, 0.6303, 0.7346], ["Ti", 0.3254, 0.6555, 0.3521], ["O", 0.8169, 0.0509, 0.8717], ["Ti", 0.6726, 0.0094, 0.7915], ["Ti", 0.0349, 0.6875, 0.2771], ["O", 0.4818, 0.3381, 0.73], ["O", 0.5538, 0.4118, 0.3844], ["O", 0.9723, 0.9771, 0.6894], ["O", 0.5243, 0.8607, 0.1258], ["N", 0.8542, 0.8772, 0.4681], ["O", 0.6112, 0.5069, 0.6327], ["Ti", 0.2206, 0.8367, 0.5174], ["Si", 0.5255, 0.8613, 0.2716], ["O", 0.82, 0.2452, 0.7258], ["Si", 0.8625, 0.1876, 0.8511], ["Ti", 0.8139, 0.8932, 0.3072], ["Ti", 0.5484, 0.3138, 0.2597], ["Ti", 0.1408, 0.26, 0.8652], ["O", 0.0288, 0.3452, 0.4085], ["Ti", 0.4363, 0.1956, 0.7924], ["N", 0.4048, 0.5541, 0.7426], ["O", 0.434, 0.2029, 0.2622], ["Ti", 0.65, 0.4142, 0.511], ["Ti", 0.996, 0.9816, 0.8451], ["Ti", 0.9256, 0.7401, 0.5328], ["Ti", 0.1118, 0.1018, 0.1267], ["O", 0.5907, 0.131, 0.8052], ["O", 0.6403, 0.349, 0.1142], ["O", 0.4514, 0.7524, 0.3315], ["O", 0.0036, 0.9922, 0.0461], ["O", 0.9635, 0.6072, 0.837], ["O", 0.2585, 0.9306, 0.654], ["O", 0.2405, 0.0355, 0.1857], ["O", 0.2098, 0.3991, 0.1674], ["O", 0.3137, 0.6002, 0.2013], ["N", 0.736, 0.0366, 0.6365], ["O", 0.6103, 0.6538, 0.0395], ["O", 0.7473, 0.6802, 0.8667], ["O", 0.3822, 0.028, 0.852], ["Ti", 0.9462, 0.4931, 0.4354], ["Si", 0.5275, 0.4725, 0.747], ["O", 0.3468, 0.5317, 0.452], ["Ti", 0.2748, 0.0877, 0.5668], ["O", 0.8288, 0.263, 0.9607], ["O", 0.0075, 0.0722, 0.4442], ["O", 0.1783, 0.7337, 0.3506], ["O", 0.07, 0.1996, 0.2413], ["O", 0.9637, 0.8457, 0.2403], ["O", 0.8198, 0.0475, 0.2774], ["O", 0.7974, 0.4365, 0.4496], ["O", 0.6446, 0.2674, 0.5737], ["O", 0.7959, 0.5212, 0.0219], ["O", 0.0027, 0.1597, 0.8424], ["O", 0.271, 0.2343, 0.8021], ["O", 0.4701, 0.9804, 0.3084], ["O", 0.169, 0.5908, 0.9686], ["O", 0.1799, 0.4555, 0.6098], ["Ti", 0.8225, 0.3691, 0.0765], ["Ti", 0.8145, 0.1952, 0.333], ["O", 0.4569, 0.2587, 0.9536], ["O", 0.7792, 0.85, 0.0967], ["O", 0.1484, 0.1738, 0.5971], ["N", 0.9186, 0.6564, 0.3868], ["Ti", 0.2911, 0.9128, 0.8191], ["O", 0.071, 0.7959, 0.5562], ["Ti", 0.0997, 0.2023, 0.442], ["Ti", 0.9347, 0.8447, 0.0778], ["Ti", 0.0203, 0.5642, 0.9937], ["Si", 0.8748, 0.7137, 0.8147], ["N", 0.9884, 0.4179, 0.0708], ["O", 0.1453, 0.9527, 0.8677], ["O", 0.0455, 0.5244, 0.2839], ["O", 0.4032, 0.1384, 0.6336], ["Si", 0.3236, 0.4812, 0.1318], ["O", 0.2774, 0.9666, 0.4362], ["O", 0.0788, 0.4023, 0.8275], ["Ti", 0.5104, 0.3883, 0.0081], ["Ti", 0.3064, 0.5645, 0.6072], ["O", 0.6677, 0.218, 0.3233]]}, "run_times": ["r²SCAN and HSE06 on the channel's crystal in our DFT code (4 atoms): 11 s on 16 vCPUs (Intel Xeon).", "melt and quench of the insulator on the channel with PET-MAD, 10 runs (290 atoms): 901 to 2,071 s each on 16 vCPUs (AMD EPYC, Intel Xeon).", "r²SCAN relaxation of the stack in our DFT code, 10 runs (380 atoms): 364 to 764 s each on 16 vCPUs (AMD EPYC).", "melt, quench and vibrations of the glass with PET-MAD, on its energy's gradient, 6 runs (102 atoms): 2,100 to 6,416 s each on 4 vCPUs (AMD EPYC, Intel Xeon).", "r²SCAN relaxation of the glass in our DFT code, 6 runs (102 atoms): 145 to 628 s each on 16 vCPUs (AMD EPYC, Intel Xeon).", "levels of the glass in our DFT code, once with HSE06 and twice with dielectric-dependent PBE0, 6 runs (102 atoms): 297 to 388 s each on 16 vCPUs (AMD EPYC)."]}